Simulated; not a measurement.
{"step": "H in the O vacancy → the vacancy + H on a nearby anion, in a cell of charge +1", "site": "a vacancy of O", "place": "1.6 Å into the amorphous SiO₂ from interface 1, amorphous InGaZnO₄ under amorphous SiO₂", "stack": "amorphous SiO₂ on amorphous InGaZnO₄", "series": ["the reactions of one O vacancy (at O105, a vacancy of O) in a stack of amorphous SiO₂ on amorphous InGaZnO₄, by the reagent", "the step H in the O vacancy → the vacancy + H on a nearby anion, in a cell of charge +1, at the O vacancy of amorphous SiO₂ in a stack of amorphous SiO₂ on amorphous InGaZnO₄, by its depth at interface 1, amorphous InGaZnO₄ under amorphous SiO₂"], "model": "The clean cell has 245 atoms and is 11.0 × 11.0 Å in the plane. It repeats 14 Å of amorphous InGaZnO₄ and 12 Å of amorphous SiO₂, with no vacuum. The periodic stack has 14 Å of amorphous InGaZnO₄ and 12 Å of amorphous SiO₂, with two abrupt interfaces and no hydrogen. Both glasses were melted and quenched together, with walls to keep their cations from mixing, on the learned potential NEP89, and then annealed on the learned potential PET-MAD, while a restraint kept the layers from polarising along the normal. This one was chosen from 8 that r²SCAN relaxed, by their energies, gaps, built-in fields and odd coordinations. r²SCAN aged it by keeping whichever of 644 local disturbances lowered it, and relaxed its atoms and its period at a fixed area. The disorder of so small a cell leaves a built-in field of about 0.6 V/nm in the amorphous SiO₂, in r²SCAN. It is one model of many possible local structures.", "method": "Plane-wave PAW DFT in our DFT code, with waves that fade out about a cutoff of 510 eV and end at 561, the one k-point (¼, ¼, ¼) and 0.01 eV of Gaussian smearing. A model of springs sketched routes for this step, with its possible partners and the sides from which they meet. A learned potential followed those, and proposed 4 routes. The meta-GGA r²SCAN took a single point at each one's top, and relaxed the ends of each, with all atoms free in a fixed lattice. It ran a climbing-image nudged elastic band of five inner images on 1 of them. The screened hybrid HSE06 then relaxed that route's ends and band again. The values in the double range-separated hybrid HISS are single points on HSE06's structures. A charge's periodic images are removed by this study's own solution of Komsa and Pasquarello's model for layered dielectrics. A band edge is the bulk's in the same functional, lined up by the potential in its layer. Every functional's start, top and end were solved with a search for lower electronic states. This is one step at one site of one model, and another mechanism can be lower. The energies have no vibrations, tunnelling or temperature.", "known_errors": "Against 10 measured activation energies of H₂'s reaction with dangling bonds and of the H's loss, with zero-point terms, HSE06 was 0.35 eV off on average (16% of their size). That missed our marks, but beat predicting no change between like cases. The others' mean misses were: HISS 0.36 eV (17%), r²SCAN 0.39 eV (18%). At the Si and Ge of a channel, its barriers counted from H₂ in the gas were on average 0.33 eV too low (21%), and its energies to free an H atom 0.48 eV too high (18%). Some of the measured barriers count from H₂ dissolved in the oxide, which could move that first error by 0.1 eV (6%) either way. Those are all in Si, SiGe, SiC or SiO₂, and no other material's, passivant's or step's energy was checked. In 162 cases drawn at random, a wider search from another seed found a top over 0.1 eV lower in r²SCAN for 11, by up to 1.05 eV (65% of its barrier). In 124 cases, VASP's r²SCAN barrier on the same structures differed by 0.01 eV on average (0.9%).", "notes": ["In HSE06 and r²SCAN an atom over 5 Å away moves by over 0.4 Å between the ends, so the energies may include a change in the stack itself."], "conventions": "The reaction energy is the end's less the start's. Each is this route's own local minimum, with the reactants or the products side by side, and their lowest form can lie well under it. Atoms keep their numbers in the clean stack, but for added ones and the site's own H, which follow those, and z runs across the layers. Each near atom is given in one periodic image, so a bond may cross the cell's edge. An IAO charge is an atom's charge in our DFT code's intrinsic atomic orbitals. This thin cell's gap is wider than the bulk's, so it can hold a carrier on atoms that it would leave in a thick layer.", "bonds_in_HSE06": {"broken": ["Zn54–O61", "Si149–H246", "Si174–H246"], "formed": ["Zn49–O61", "Zn54–O108", "O107–H246", "Si149–Si174"]}, "barrier_eV": {"HSE06": 2.04, "HISS": 2.26, "r²SCAN": 2.04}, "reverse_barrier_eV": {"HSE06": 2.32, "HISS": 2.41, "r²SCAN": 2.2}, "reaction_energy_eV": {"HSE06": -0.28, "HISS": -0.15, "r²SCAN": -0.16}, "agreement_of_the_functionals": {"spread_of_the_barrier": "0.22 eV, or 11% of HSE06's barrier", "all_give_the_reaction_energy_one_sign": true}, "paths": {"HSE06": {"distance_along_it_angstrom": [0.0, 0.79, 1.72, 2.47, 3.36, 4.18, 4.96], "uncorrected_energy_eV": [0.0, 0.34, 2.04, 0.23, -0.26, -0.28, -0.28], "lengths_angstrom": {"Zn49–O61": [2.66, 2.64, 2.64, 2.64, 2.63, 2.59, 2.27], "Zn54–O61": [2.21, 2.22, 2.21, 2.22, 2.2, 2.22, 2.76], "Zn54–O108": [2.87, 2.86, 2.87, 2.86, 2.86, 2.83, 2.23], "O107–H246": [2.51, 2.25, 1.37, 0.98, 0.97, 0.97, 0.97], "Si149–Si174": [3.15, 3.19, 2.91, 2.64, 2.46, 2.45, 2.46], "Si149–H246": [1.73, 1.64, 1.63, 2.02, 2.22, 2.32, 2.34], "Si174–H246": [1.62, 1.57, 1.78, 2.24, 2.76, 3.38, 3.58], "O244–H246": [2.54, 2.28, 1.92, 1.74, 1.97, 2.72, 2.99]}}, "r²SCAN": {"distance_along_it_angstrom": [0.0, 0.95, 1.94, 2.63, 3.29, 4.0, 4.74], "uncorrected_energy_eV": [0.0, 0.27, 2.05, 0.47, -0.07, -0.15, -0.16], "lengths_angstrom": {"Zn49–O61": [2.54, 2.3, 2.29, 2.29, 2.29, 2.26, 2.23], "Zn54–O61": [2.25, 2.7, 2.7, 2.71, 2.7, 2.72, 2.74], "Zn54–O108": [2.77, 2.27, 2.26, 2.25, 2.25, 2.24, 2.23], "O107–H246": [2.51, 2.3, 1.37, 0.99, 0.98, 0.97, 0.97], "Si149–Si174": [3.17, 3.22, 2.91, 2.68, 2.5, 2.47, 2.47], "Si149–H246": [1.74, 1.65, 1.63, 1.99, 2.2, 2.28, 2.36], "Si174–H246": [1.62, 1.58, 1.8, 2.23, 2.6, 3.1, 3.62], "O244–H246": [2.53, 2.31, 1.91, 1.76, 1.82, 2.35, 3.02]}}}, "hydrogen's_vibrations_in_r²SCAN": {"moving_atoms_with_all_others_held": ["H246"], "harmonic_modes_per_cm": {"start": [852, 1044, 1679], "top": ["1284i", 713, 1834], "end": [413, 972, 3495]}, "zero_point_energy_to_add_eV": {"barrier": {"H": -0.064, "D": -0.045}, "reverse_barrier": {"H": -0.145, "D": -0.102}, "reaction_energy": {"H": 0.081, "D": 0.057}}}, "rates": {"about": "Estimates as (kT/h) exp(−barrier/kT), with any zero-point term above, and with no entropy or tunnelling. They are for atoms that already lie as at that end, so the supply of a reactant isn't in them. A barrier under 0.15 eV has none, nor has a path with no top between its ends, or an end that is held or that lies over a dip. The isotope ratio is from the harmonic partition functions of the modes above. An error of 0.1 eV is a factor of 18 at 125 °C, and of 6 at 400 °C.", "forward at 125 °C": {"log10_per_second": {"HSE06": -12.1, "HISS": -14.9, "r²SCAN": -12.1}, "spread_in_decades": 2.8, "rate_over_that_with_D_for_every_moving_H": 1.8}, "forward at 400 °C": {"log10_per_second": {"HSE06": -1.6, "HISS": -3.3, "r²SCAN": -1.6}, "spread_in_decades": 1.7, "rate_over_that_with_D_for_every_moving_H": 1.5}, "reverse at 125 °C": {"log10_per_second": {"HSE06": -14.6, "HISS": -15.8, "r²SCAN": -13.1}, "spread_in_decades": 2.7, "rate_over_that_with_D_for_every_moving_H": 3.9}, "reverse at 400 °C": {"log10_per_second": {"HSE06": -3.1, "HISS": -3.8, "r²SCAN": -2.2}, "spread_in_decades": 1.6, "rate_over_that_with_D_for_every_moving_H": 2.4}}, "electrons_in_HSE06": {"gap of amorphous InGaZnO₄, eV": 2.62, "start": {"iao_charges": {"H246": -0.26, "Si174": 1.7, "Si149": 1.7, "Zn56": 1.54, "O244": -0.89}, "localised orbitals over the valence edge of amorphous InGaZnO₄": [{"eV": 5.37, "spin": "both", "filling": 0.0, "largest_shares": {"H246": 0.12, "Si149": 0.09, "Si174": 0.07, "In37": 0.05}}]}, "top": {"iao_charges": {"H246": 0.16, "Si174": 1.45, "Si149": 1.56, "Zn56": 1.54, "O244": -0.91}, "localised orbitals over the valence edge of amorphous InGaZnO₄": [{"eV": -0.17, "spin": "both", "filling": 1.0, "largest_shares": {"O107": 0.22, "H246": 0.17, "Si174": 0.11, "Si149": 0.09}}, {"eV": 5.41, "spin": "both", "filling": 0.0, "largest_shares": {"Si149": 0.08, "H246": 0.07, "O194": 0.05, "Zn56": 0.04}}]}, "end": {"iao_charges": {"H246": 0.43, "Si174": 1.38, "Si149": 1.32, "Zn56": 1.54, "O244": -0.91}}}, "ends_in_HSE06": {"start": [{"atom": "H246", "bonds_angstrom": {"Si174": 1.625, "Si149": 1.731}, "bond_angles_degrees": [140.1]}, {"atom": "Si174", "bonds_angstrom": {"O116": 1.583, "O243": 1.588, "O244": 1.591, "H246": 1.625}, "bond_angles_degrees": [102.1, 104.3, 107.2, 113.1, 114.0, 114.7]}, {"atom": "Si149", "bonds_angstrom": {"O107": 1.543, "O200": 1.586, "O194": 1.603, "H246": 1.731}, "bond_angles_degrees": [98.1, 99.7, 103.4, 113.7, 115.7, 121.1]}, {"atom": "Zn56", "bonds_angstrom": {"O63": 1.925, "O67": 1.935, "O130": 1.947, "O194": 1.975}, "bond_angles_degrees": [80.6, 90.6, 99.4, 114.5, 132.2, 133.3]}, {"atom": "O244", "bonds_angstrom": {"Si174": 1.591, "Si151": 1.644}, "bond_angles_degrees": [125.3]}], "end": [{"atom": "H246", "bonds_angstrom": {"O107": 0.968}}, {"atom": "Si174", "bonds_angstrom": {"O116": 1.615, "O244": 1.624, "O243": 1.634, "Si149": 2.461}, "bond_angles_degrees": [96.2, 106.5, 108.3, 110.0, 112.4, 122.7]}, {"atom": "Si149", "bonds_angstrom": {"O200": 1.614, "O194": 1.628, "O107": 1.686, "Si174": 2.461}, "bond_angles_degrees": [96.4, 102.1, 105.5, 112.1, 112.6, 124.2]}, {"atom": "Zn56", "bonds_angstrom": {"O63": 1.934, "O194": 1.942, "O67": 1.963, "O130": 1.973}, "bond_angles_degrees": [83.0, 91.0, 93.8, 108.0, 130.8, 136.7]}, {"atom": "O244", "bonds_angstrom": {"Si174": 1.624, "Si151": 1.628}, "bond_angles_degrees": [132.2]}]}, "near_atoms_in_HSE06_angstrom": {"start": {"H246": [0.79, 1.16, 0.12], "O107": [-1.38, -0.07, -0.07], "Si149": [-0.92, 1.39, 0.12], "Si174": [1.9, 0.04, -0.27], "O244": [1.21, -1.34, 0.12], "O200": [-1.21, 2.03, 1.55], "O194": [-1.01, 2.45, -1.08], "O243": [2.22, 0.21, -1.82], "In30": [-1.95, -1.11, -1.7], "O123": [-0.3, -0.7, -2.97], "O116": [3.11, 0.44, 0.66], "Si151": [1.59, -2.81, -0.52], "Zn56": [0.62, 2.65, -2.18], "O184": [0.36, -3.22, -1.49], "O127": [-2.79, -2.76, -0.75], "O197": [2.71, -0.75, 2.98], "Zn53": [2.61, -1.5, -2.89], "O190": [-3.49, -1.57, 1.55], "Si161": [3.69, 0.23, 2.16], "O207": [2.98, -2.57, -1.33], "O63": [2.46, 3.0, -1.76], "O86": [-1.57, -3.52, 1.9], "O101": [-3.42, 0.79, 2.45], "O230": [1.88, -3.82, 0.69], "O135": [-4.42, 0.33, -0.03], "O130": [1.13, 1.89, -3.9], "Si162": [-4.29, -0.2, 1.5], "Si171": [-2.93, -2.79, 2.43], "In36": [3.23, 1.57, -3.16], "O177": [2.47, 4.64, 0.24], "O61": [-1.6, 0.85, -5.1], "Zn49": [-3.12, -1.23, -5.73], "Zn54": [-2.23, 1.32, -7.16], "O108": [-4.94, 1.06, -8.07]}, "top, those over 0.1 Å from the start": {"H246": [0.0, 0.0, 0.0], "Si149": [-0.81, 1.4, 0.13], "Si174": [1.76, 0.1, -0.26], "O244": [1.31, -1.4, 0.14], "O116": [2.94, 0.59, 0.7], "Si161": [3.62, 0.3, 2.14]}, "end, those over 0.1 Å from the start": {"H246": [-1.72, -0.72, 0.68], "O107": [-1.49, -0.14, -0.06], "Si149": [-0.55, 1.24, 0.18], "Si174": [1.63, 0.17, -0.23], "O200": [-1.06, 1.75, 1.62], "O194": [-0.98, 2.26, -1.02], "O243": [2.1, 0.29, -1.78], "In30": [-2.01, -1.09, -1.9], "O116": [2.93, 0.48, 0.68], "Zn56": [0.61, 2.54, -2.1], "O127": [-2.71, -2.7, -0.79], "Zn53": [2.48, -1.4, -2.84], "O130": [1.03, 1.95, -3.94], "O61": [-1.73, 0.6, -4.98], "Zn49": [-3.0, -1.14, -5.71], "Zn54": [-2.6, 1.3, -7.51], "O108": [-4.74, 1.13, -8.11]}}, "run_times": ["r²SCAN relaxation in our DFT code (245 atoms): 102 s on 16 vCPUs (AMD EPYC).", "r²SCAN single point with a search for lower states in our DFT code, 4 runs (245 atoms): 124 to 126 s each on 16 vCPUs (AMD EPYC).", "sketches of the reaction's routes from a model of springs: 3 s on 2 vCPUs (AMD EPYC).", "searches for saddles and their ends with a learned potential, and not DFT (245 atoms): 36 s on one shared H100.", "r²SCAN single point in our DFT code, 4 runs (245 atoms): 36 to 53 s each on 16 vCPUs (AMD EPYC).", "r²SCAN relaxation of a reaction's end in our DFT code, 8 runs (245 atoms): 63 to 268 s each on 16 vCPUs (AMD EPYC, Intel Xeon).", "r²SCAN elastic band in our DFT code (245 atoms): 696 s on 16 vCPUs (AMD EPYC).", "HSE06 relaxation in our DFT code (245 atoms): 22 s on one H200.", "HSE06 single point with a search for lower states in our DFT code, 2 runs (245 atoms): 39 s each on one H200.", "HSE06 relaxation of a reaction's end in our DFT code (245 atoms): 16 s on one H100.", "HSE06 relaxation of a reaction's end in our DFT code (245 atoms): 16 s on one H200.", "HSE06 elastic band in our DFT code (245 atoms): 132 s on one H200.", "HSE06 single point with a search for lower states in our DFT code, 2 runs (245 atoms): 38 to 39 s each on one H100.", "HISS single point with a search for lower states in our DFT code, 4 runs (245 atoms): 51 to 61 s each on one H200.", "r²SCAN displacements of hydrogen in our DFT code, 3 runs (245 atoms): 135 to 278 s each on 16 vCPUs (AMD EPYC, Intel Xeon)."]}